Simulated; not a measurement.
{"formula": "Mg4PtAu", "space_group": "R-3m", "property": "plasma frequency and Fermi velocity", "method": {"name": "r²SCAN", "program": "The DFT code and BoltzTraP2 26.3.1", "known_error": "In our tests on 28 metals, its plasma frequencies missed the measured ones by 13% in the median and were mostly too high, most of all in the magnets Fe and FeSn, at 1.7 and 2.6 times the measured."}, "notes": ["BoltzTraP2 interpolated the bands from 1248 irreducible k-points. The sums over the Fermi surface are at 300 K, without spin–orbit coupling. The plasma frequency is Drude's, unscreened. All electrons are taken to have one mean free path λ, which isn't calculated. Correlations that make electrons heavier are left out."], "values": {"plasma_frequency_eV": 6.04, "rms_fermi_velocity_1e5_m_per_s": 8.97, "resistivity_times_mean_free_path_1e-16_ohm_m2": 13.0, "lowest_plasma_frequency_eV": 5.62, "highest_plasma_frequency_eV": 6.24, "resistivity_times_mean_free_path_along_best_axis_1e-16_ohm_m2": 12.5, "resistivity_times_mean_free_path_along_worst_axis_1e-16_ohm_m2": 14.3}, "structure": {"cell": {"a": 4.447, "c": 22.052}, "sites": [["Mg", "6c", 0, 0, 0.1209], ["Mg", "6c", 0, 0, 0.3718], ["Pt", "3a", 0, 0, 0], ["Au", "3b", 0, 0, 0.5]], "relaxed_in": "r²SCAN", "starting_structure": "a calculated one from the Alexandria database"}, "ground_state": {"method": "r²SCAN", "program": "dft", "energy_above_hull_meV_per_atom": 76, "magnetic_order": "none"}, "notes_on_the_results": {"notes": ["The plasma frequency is 6.24 eV in the ab plane and 5.62 along c, with a root mean square of 6.04. On their own k-mesh, these sums have 0.36 states per eV and atom at the Fermi level.", "The resistivity times λ is 12.5 × 10⁻¹⁶ Ω m² in the ab plane and 14.3 along c, with a harmonic mean of 13.0."]}, "run_times": {"this_property": ["r²SCAN single point with band energies, 2 runs (6 atoms, 392 k-points): 21 s (bands at 88 k-points) and 46 s (bands at 169 k-points) on 4 vCPUs (Intel Xeon).", "r²SCAN single point with band energies, 5 runs (6 atoms, 392 k-points): from 9 s (bands at 512 k-points) to 24 s (bands at 1,248 k-points) on 16 vCPUs (Intel Xeon), summing to 70 s.", "BoltzTraP2, band interpolation and Boltzmann transport, 4 runs (6 atoms): from 10 s (5 bands, 88 irreducible k-points) to 18 s (5 bands, 1,248 irreducible k-points) on 4 vCPUs (Intel Xeon), summing to 52 s.", "Together these used 27 vCPU-minutes."]}}